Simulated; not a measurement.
{"formula": "MgMn2Sb4O12", "space_group": "P1", "property": "electric field gradients and quadrupole couplings", "method": {"name": "r²SCAN+U (U = 1.7 eV on Mn)", "program": "dft", "known_error": "In our tests on 74 crystals, none a known magnet or with a U, 83 quadrupole couplings lay typically 10% from the measured ones, but small ones can be far off, and in four salts with nearly degenerate d orbitals Fe's Mössbauer splittings were mostly 1.6 to 3 times too large."}, "notes": ["The gradients are for atoms at rest. Vzz is the tensor's principal value of largest size. A coupling is the size of eQVzz/h, for the isotope's tabulated quadrupole moment Q (Stone, IAEA, INDC(NDS)-0833, 2021). A site's number counts its element's sites in the structure's order.", "Spin–orbit coupling is left out, which can move the gradients at and beside Sb. In our tests it moved some heavy elements' by next to nothing, and Bi's in Bi₂Se₃ by over half.", "The gradients are those of the magnetic state, whose order, uneven filling of the orbitals or slight distortion can give a site a gradient or an asymmetry that the structure's symmetry forbids. Where it makes a site's atoms differ, the largest is given. An NQR line leaves out the hyperfine field of that order, which would split it.", "The remaining notes are on the crystal's structure and ground state.", "In our tests on oxides, the gap in r²SCAN with a U missed measured ones by 0.5 eV on average, and was about as often too wide as too narrow.", "r²SCAN+U can choose the wrong magnetic order, or give one to a crystal that really has none."], "caution": "Some of these results are doubtful; see the notes after them.", "structure": {"cell": {"a": 6.367, "b": 6.115, "c": 6.918, "alpha": 71.71, "beta": 77.4, "gamma": 87.8}, "sites": [["Mg", "1a", -0.0069, -0.0212, 0.0218], ["Mn", "1a", 0.0669, 0.4149, 0.4944], ["Mn", "1a", 0.5996, 0.2929, 0.8404], ["Sb", "1a", 0.0235, 0.4808, 0.9946], ["Sb", "1a", 0.3272, 0.8578, 0.6644], ["Sb", "1a", 0.4313, 0.7499, 0.1636], ["Sb", "1a", 0.6779, 0.1714, 0.3521], ["O", "1a", 0.0149, 0.8086, 0.8036], ["O", "1a", -0.0007, 0.1691, 0.2211], ["O", "1a", 0.0621, 0.6417, 0.1903], ["O", "1a", 0.2609, 0.7337, 0.4538], ["O", "1a", 0.3512, 0.1792, 0.462], ["O", "1a", 0.3409, 0.5302, 0.8608], ["O", "1a", 0.3467, 0.9951, 0.9], ["O", "1a", 0.6448, 0.0138, 0.1333], ["O", "1a", 0.6387, 0.8637, 0.5613], ["O", "1a", 0.7033, 0.4518, 0.0978], ["O", "1a", 0.7379, 0.3285, 0.534], ["O", "1a", 0.9775, 0.3071, 0.8151]], "relaxed_in": "r²SCAN+U (U = 1.7 eV on Mn)", "starting_structure": "a calculated one from the Materials Project"}, "values": {"sites": {"Mg": {"Vzz_1e21_V_per_m2": 1.71, "asymmetry": 0.92, "isotope": "25Mg", "quadrupole_coupling_size_MHz": 8.21, "highest_NQR_line_MHz": 2.2}, "Mn1": {"Vzz_1e21_V_per_m2": 7.37, "asymmetry": 0.59, "isotope": "55Mn", "quadrupole_coupling_size_MHz": 58.8, "highest_NQR_line_MHz": 16.6}, "Mn2": {"Vzz_1e21_V_per_m2": 4.66, "asymmetry": 0.75, "isotope": "55Mn", "quadrupole_coupling_size_MHz": 37.2, "highest_NQR_line_MHz": 10.2}, "Sb1": {"Vzz_1e21_V_per_m2": -13.6, "asymmetry": 0.93, "Vzz_axis": "towards a neighbouring O", "isotope": "121Sb", "quadrupole_coupling_size_MHz": 179, "highest_NQR_line_MHz": 47.9}, "Sb2": {"Vzz_1e21_V_per_m2": -9.46, "asymmetry": 0.59, "Vzz_axis": "at 22° to its shortest bond (to O)", "isotope": "121Sb", "quadrupole_coupling_size_MHz": 124, "highest_NQR_line_MHz": 35.2}, "Sb3": {"Vzz_1e21_V_per_m2": -13.5, "asymmetry": 0.98, "isotope": "121Sb", "quadrupole_coupling_size_MHz": 177, "highest_NQR_line_MHz": 46.9}, "Sb4": {"Vzz_1e21_V_per_m2": 12.6, "asymmetry": 0.05, "Vzz_axis": "at 87° to its shortest bond (to O)", "isotope": "121Sb", "quadrupole_coupling_size_MHz": 165, "highest_NQR_line_MHz": 49.6}, "O1": {"Vzz_1e21_V_per_m2": -9.75, "asymmetry": 0.79, "isotope": "17O", "quadrupole_coupling_size_MHz": 6.03, "highest_NQR_line_MHz": 1.65}, "O2": {"Vzz_1e21_V_per_m2": 8.47, "asymmetry": 0.82, "isotope": "17O", "quadrupole_coupling_size_MHz": 5.25, "highest_NQR_line_MHz": 1.43}, "O3": {"Vzz_1e21_V_per_m2": 7.66, "asymmetry": 0.3, "isotope": "17O", "quadrupole_coupling_size_MHz": 4.74, "highest_NQR_line_MHz": 1.4}, "O4": {"Vzz_1e21_V_per_m2": 9.28, "asymmetry": 0.79, "isotope": "17O", "quadrupole_coupling_size_MHz": 5.74, "highest_NQR_line_MHz": 1.57}, "O5": {"Vzz_1e21_V_per_m2": -11.5, "asymmetry": 0.56, "isotope": "17O", "quadrupole_coupling_size_MHz": 7.14, "highest_NQR_line_MHz": 2.03}, "O6": {"Vzz_1e21_V_per_m2": -9.99, "asymmetry": 0.48, "isotope": "17O", "quadrupole_coupling_size_MHz": 6.18, "highest_NQR_line_MHz": 1.78}, "O7": {"Vzz_1e21_V_per_m2": 7.62, "asymmetry": 0.55, "isotope": "17O", "quadrupole_coupling_size_MHz": 4.71, "highest_NQR_line_MHz": 1.34}, "O8": {"Vzz_1e21_V_per_m2": 7.02, "asymmetry": 0.54, "isotope": "17O", "quadrupole_coupling_size_MHz": 4.34, "highest_NQR_line_MHz": 1.24}, "O9": {"Vzz_1e21_V_per_m2": -11.0, "asymmetry": 0.8, "isotope": "17O", "quadrupole_coupling_size_MHz": 6.79, "highest_NQR_line_MHz": 1.85}, "O10": {"Vzz_1e21_V_per_m2": -8.18, "asymmetry": 0.99, "isotope": "17O", "quadrupole_coupling_size_MHz": 5.06, "highest_NQR_line_MHz": 1.34}, "O11": {"Vzz_1e21_V_per_m2": 9.9, "asymmetry": 0.44, "isotope": "17O", "quadrupole_coupling_size_MHz": 6.13, "highest_NQR_line_MHz": 1.78}, "O12": {"Vzz_1e21_V_per_m2": 8.53, "asymmetry": 0.23, "isotope": "17O", "quadrupole_coupling_size_MHz": 5.28, "highest_NQR_line_MHz": 1.57}}}, "ground_state": {"method": "r²SCAN+U", "program": "dft", "energy_above_hull_meV_per_atom": 130, "magnetic_order": "ferrimagnetic"}, "notes_on_the_results": {"notes": ["By Löwdin's projections, Sb1's p orbital along the axis of Vzz holds 0.62 electrons, and the two across it 0.59 each on average; Sb3's p orbital along the axis of Vzz holds 0.67 electrons, and the two across it 0.54 each on average; Sb4's p orbital along the axis of Vzz holds 0.58 electrons, and the two across it 0.60 each on average. These counts move charge from anions to cations, so they compare only between sites with like neighbours, and to about 0.03 electron. In our tests an imbalance of under 0.2 electron followed the gradient poorly.", "Where the asymmetry is near 1, Vzz's sign and axis say little.", "The remaining notes are on the crystal's structure and ground state.", "The crystal's relaxation moved far from the starting structure.", "Another structure of this formula, one from the Materials Project in space group P1 too but with its atoms arranged differently, lies 12 meV per atom below the crystal.", "Its opposed Mn moments are equal, as in an antiferromagnet, and it counts as ferrimagnetic only because no symmetry relates their sites."]}, "run_times": {"this_property": ["r²SCAN+U single point with electric field gradients (19 atoms, 168 k-points, spin-polarised): 50 s on 16 vCPUs (AMD EPYC).", "r²SCAN+U single point (19 atoms, 168 k-points, spin-polarised): 79 s on 16 vCPUs (AMD EPYC).", "Together these used 34 vCPU-minutes."]}}